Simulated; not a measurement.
{"material": "Fm-3m Cu(110) on P2₁/m Nb₂Se₃(10-1)", "family": "joints between two conductors", "design": {"substrate": "Nb2Se3", "film": "Cu", "fit": 1}, "method": "One abrupt interface between two stoichiometric slabs in vacuum, at 0 K, with the film strained to the substrate. Indices are on the axes of each space group's standard setting. Each crystal was relaxed beforehand in r²SCAN+rVV10 in VASP. The learned potential PET-MAD ranked its faces and endings, and with D3 chose the arrangement, and but for magnetic metals and some other magnets set the film's thinning and inner displacements and each slab's far face, which DFT holds as they are. r²SCAN+rVV10 in our DFT code (PAW, 480 eV, dipole correction) relaxed up to 6 Å on each side of the interface, and the same atoms of each slab alone, for up to three pairs of endings. The values are those of the pair with the highest work of separation less the cost of its two cuts, which is the potential's less what the bare slabs gain in DFT.", "check_against_measurements": {"summary": "The works were compared with published values for 30 pairs. The 6 pairs of solid elements, whose values rest on estimated surface energies, were 0.27 J/m² off (root mean square), but the 24 of a metal on a carbide, nitride or boride, mostly measured as liquid drops and then raised by 28% (the median by which the solid metals' calculated surface energies exceed their liquids' measured surface tensions), were 1.3 J/m² too high on average, and their differences hardly beat predicting none (1.15 against 1.26 J/m²). The work functions of 41 faces, nearly all of elements, were 0.31 eV off, and 0.11 eV too low on average. Works between other compounds, and the distance, are unchecked. About a fifth of the library was added after this comparison: most of its magnets, ordered alloys and semimetals, every crystal of over 24 atoms, and those with Pr, Nd or a noble gas.", "properties": {"work of separation": {"bar": "missed, with an error in a change of 1.18 J/m², against a bar of 0.45 and 1.44 for predicting no change", "least_change_taken_as_resolved": "1.45 J/m²"}, "contact potential": {"bar": "missed, with an error in a change of 0.41 eV, against a bar of 0.30 and 0.82 for predicting no change", "least_change_taken_as_resolved": "0.45 eV"}}}, "warnings": ["Nothing tests how far the two crystals would react in time, or whether this interface could be grown. Other faces, endings or oxygen contents can give very different values."], "substrate": {"formula": "Nb2Se3", "space_group": "P2_1/m", "lattice_lengths_A": [6.554, 3.453, 9.237], "face": "(10-1)", "cells_in_the_ending": 1, "outer_planes_before_relaxing": "Se₂, NbSe at 0.6 Å, Nb₂ at 1.8 Å, NbSe at 3.1 Å", "on_the_relaxed_bare_face": "each element's outermost atom lies at a depth of 0.0 Å for Se and 0.9 Å for Nb", "bare_work_function_eV": 4.86}, "film": {"formula": "Cu", "space_group": "Fm-3m", "lattice_lengths_A": [3.569, 3.569, 3.569], "face": "(110)", "cells_in_the_ending": 1, "outer_planes_before_relaxing": "Cu, Cu at 1.3 Å, Cu at 2.5 Å", "note": "The lattice lengths are the unstrained crystal's, and the bare levels the strained film's.", "bare_work_function_eV": 4.52}, "fit": "4 cells of Cu(110) on 1 of Nb₂Se₃(10-1), with [001] along [010], in 34.4 Å² and 60 atoms; the film is strained by −1.3% and −3.3% in the plane and +2.7% along its normal", "values": {"work_of_separation_J_per_m2": 1.35, "shortest_distance_across_A": 2.36, "contact_potential_eV": -0.34}, "standard_errors": {}, "definitions": {"work_of_separation_J_per_m2": "The energy to part the interface into two relaxed slabs, with the film still strained.", "shortest_distance_across_A": "The shortest distance between an atom of the substrate and one of the film.", "contact_potential_eV": "The film's work function less the substrate's, on the bare faces that join."}, "search": ["the learned potential PET-MAD, with D3's dispersion, relaxed 32 placings, and has a work of separation of 1.69 J/m² for this one", "Nb₂Se₃ ends, before relaxing and in one cell of its face, in Se₂, NbSe at 0.6 Å, Nb₂ at 1.8 Å, NbSe at 3.1 Å"], "other_endings": [], "bonding": "shortest distance across 2.36 Å (Cu–Se, the film's atom first); contacts within 1.17 times their covalent radii and 0.7 Å of both atoms' shortest: Cu–Se 14.5 per nm² at 2.36–2.60 Å", "structure": {"cell_A": [[3.453, 0.0, 0.0], [0.0, 9.964, 0.0], [0.0, 0.0, 35.84]], "symbols": "Se Se Se Nb Nb Nb Nb Se Se Se Se Se Se Nb Nb Nb Nb Se Se Se Cu Cu Cu Cu Cu Cu Cu Cu Cu Cu Cu Cu Cu Cu Cu Cu Cu Cu Cu Cu Cu Cu Cu Cu Cu Cu Cu Cu Cu Cu Cu Cu Cu Cu Cu Cu Cu Cu Cu Cu", "substrate_atoms": 20, "positions_from_the_learned_potential_A": [[0.87, 9.72, 6.66], [2.59, 6.45, 6.52], [0.87, 3.46, 7.02], [2.6, 1.62, 7.49], [2.59, 8.32, 8.23], [0.86, 5.9, 8.36], [0.87, 2.66, 9.53], [2.59, 0.77, 9.83], [0.87, 7.8, 10.03], [2.59, 4.66, 10.18], [0.86, 2.51, 12.46], [2.59, 9.3, 12.49], [0.86, 6.38, 12.94], [2.59, 4.52, 13.18], [2.59, 1.21, 14.2], [0.86, 8.8, 14.28], [0.86, 5.45, 15.35], [2.58, 3.53, 15.55], [0.86, 0.64, 16.08], [2.59, 7.49, 15.88], [0.9, 2.53, 29.32], [2.62, 1.29, 28.13], [0.9, 2.54, 26.82], [2.63, 1.29, 25.55], [0.9, 2.53, 24.28], [2.63, 1.29, 22.99], [0.9, 2.54, 21.72], [2.63, 1.3, 20.44], [0.9, 2.54, 19.15], [2.62, 1.28, 17.9], [0.9, 5.02, 29.32], [2.62, 3.78, 28.13], [0.9, 5.03, 26.82], [2.63, 3.78, 25.55], [0.9, 5.02, 24.28], [2.63, 3.78, 22.99], [0.9, 5.02, 21.72], [2.63, 3.78, 20.41], [0.9, 5.03, 19.14], [2.63, 3.81, 17.89], [0.9, 7.51, 29.32], [2.62, 6.27, 28.13], [0.9, 7.52, 26.82], [2.63, 6.27, 25.55], [0.9, 7.52, 24.28], [2.63, 6.27, 23.0], [0.9, 7.51, 21.75], [2.63, 6.26, 20.45], [0.9, 7.5, 19.23], [2.63, 6.25, 17.91], [0.9, 0.04, 29.32], [2.62, 8.76, 28.13], [0.9, 0.04, 26.82], [2.63, 8.76, 25.55], [0.9, 0.04, 24.28], [2.63, 8.76, 23.0], [0.9, 0.05, 21.75], [2.63, 8.76, 20.47], [0.9, 0.04, 19.21], [2.63, 8.73, 17.99]], "relaxed_positions_A": [[0.87, 9.72, 6.66], [2.59, 6.45, 6.52], [0.87, 3.46, 7.02], [2.6, 1.62, 7.49], [2.59, 8.32, 8.23], [0.86, 5.9, 8.36], [0.87, 2.66, 9.53], [2.59, 0.77, 9.83], [0.87, 7.8, 10.03], [2.59, 4.66, 10.18], [0.87, 2.54, 12.48], [2.59, 9.34, 12.53], [0.87, 6.41, 12.9], [2.6, 4.54, 13.17], [2.6, 1.27, 14.22], [0.87, 8.78, 14.31], [0.87, 5.49, 15.29], [2.59, 3.6, 15.6], [0.87, 0.66, 16.08], [2.6, 7.49, 15.91], [0.89, 2.52, 29.4], [2.62, 1.27, 28.21], [0.9, 2.52, 26.9], [2.62, 1.27, 25.63], [0.9, 2.52, 24.36], [2.62, 1.28, 23.06], [0.9, 2.52, 21.78], [2.62, 1.28, 20.47], [0.9, 2.52, 19.18], [2.62, 1.25, 17.9], [0.89, 5.01, 29.4], [2.62, 3.76, 28.21], [0.9, 5.01, 26.9], [2.62, 3.77, 25.63], [0.9, 5.01, 24.36], [2.62, 3.76, 23.06], [0.9, 5.0, 21.79], [2.62, 3.76, 20.47], [0.89, 5.01, 19.18], [2.62, 3.78, 17.95], [0.89, 7.5, 29.4], [2.62, 6.26, 28.21], [0.9, 7.5, 26.9], [2.62, 6.26, 25.63], [0.9, 7.5, 24.36], [2.62, 6.25, 23.07], [0.9, 7.5, 21.8], [2.62, 6.24, 20.52], [0.9, 7.47, 19.26], [2.62, 6.23, 17.95], [0.89, 0.03, 29.4], [2.62, 8.75, 28.21], [0.9, 0.03, 26.9], [2.62, 8.75, 25.63], [0.9, 0.03, 24.36], [2.62, 8.75, 23.07], [0.9, 0.04, 21.78], [2.62, 8.75, 20.5], [0.9, 0.02, 19.21], [2.62, 8.7, 18.03]], "largest_force_eV_per_A": 0.035}, "run_times": ["structure search with the learned potential PET-MAD and D3 (60 atoms): 139 s on 16 vCPUs (AMD EPYC).", "r²SCAN+rVV10 relaxation of a slab in our DFT code, 3 runs (20 to 60 atoms): 37 to 159 s each on 16 vCPUs (AMD EPYC, Intel Xeon).", "r²SCAN+rVV10 single point of a slab in our DFT code, 3 runs (20 to 60 atoms): 26 to 160 s each on 16 vCPUs (AMD EPYC, Intel Xeon)."]}